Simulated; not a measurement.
{"formula": "Mg6CrS8", "space_group": "Fm-3m", "property": "phonon spectrum", "method": {"name": "harmonic phonons by finite displacements in r²SCAN", "program": "The DFT code for the forces and phonopy 4.13 for the interpolation, with our own scripts for the force constants and sums", "known_error": "In our tests on crystals that r²SCAN makes magnetic metals, the highest optical frequency at Γ, without any longitudinal shift, was typically 4% from the measured one and at worst 19% (12 crystals), but it gave a stable ferromagnet (hcp Co) a large imaginary mode in two programs."}, "notes": ["The force constants are from frozen waves at 3 distinct wavevectors, on a superlattice that is at least 14 Å across.", "The electrons are smeared by 0.15 eV, which weakens any anomaly that comes from the Fermi surface.", "The sums over the modes are given whether or not the crystal survives to each temperature, and leave out anharmonicity, thermal expansion, the electrons' part and the spins' part.", "The k-points can move a metal's low modes far: in our tests a denser mesh raised one by half in one metal, and made a large imaginary one real in another.", "An instability that the Fermi surface causes between the calculated wavevectors could be missed, as could a weak one to a uniform strain.", "The Debye temperature is that of a Debye spectrum with the same mean frequency, and can lie far from the usual one, which rests on the sound waves.", "The dispersion's lines are in the reciprocal axes of the conventional cell, and run from Γ up to the wave that doubles the primitive cell. A point with * is interpolated, which is least sure for the lowest branches, and can make a real mode imaginary.", "The remaining notes are on the crystal's structure and ground state.", "Without a U, r²SCAN can turn an insulating sulfide or selenide with moments into a metal, as r²SCAN did GaV₄S₈ in our tests, though most such metals had no gap in HSE06 either.", "r²SCAN can give a metal moments that are too large, or that the real one lacks, and can choose the wrong order."], "caution": "The crystal's structure or ground state is in some doubt; see the notes after the results.", "structure": {"cell": {"a": 10.315}, "sites": [["Mg", "24d", 0, 0.25, 0.25], ["Cr", "4a", 0, 0, 0], ["S", "8c", 0.25, 0.25, 0.25], ["S", "24e", 0.2359, 0, 0]], "relaxed_in": "r²SCAN", "starting_structure": "a calculated one from the Alexandria database"}, "values": {"has_imaginary_modes": false, "highest_frequency_cm-1": 328, "optical_frequencies_at_gamma_cm-1": [92, 92, 92, 116, 116, 116, 170, 170, 170, 190, 190, 190, 198, 198, 198, 201, 201, 201, 208, 208, 208, 208, 208, 211, 211, 268, 268, 268, 273, 281, 281, 281, 299, 299, 299, 300, 308, 308, 308, 320, 320, 320], "frequencies_at_zone_boundary_cm-1": {"L": [65, 65, 67, 116, 116, 122, 122, 134, 158, 160, 178, 178, 178, 178, 186, 194, 194, 200, 200, 212, 220, 224, 224, 225, 225, 246, 246, 246, 249, 249, 251, 263, 268, 268, 270, 283, 290, 291, 291, 305, 305, 314, 314, 317, 322], "X": [68, 68, 91, 92, 92, 139, 139, 149, 149, 159, 176, 176, 183, 183, 185, 202, 209, 210, 213, 216, 216, 228, 228, 233, 239, 240, 245, 251, 251, 258, 263, 263, 265, 266, 287, 288, 288, 288, 289, 289, 296, 296, 300, 312, 312]}, "dispersion_cm-1": {"(ζ, 0, 0)": {"ζ = 0": [0, 0, 0, 92, 92, 92, 116, 116, 116, 170, 170, 170, 190, 190, 190, 198, 198, 198, 201, 201, 201, 208, 208, 208, 208, 208, 211, 211, 268, 268, 268, 273, 281, 281, 281, 299, 299, 299, 300, 308, 308, 308, 320, 320, 320], "ζ = 1/2*": [47, 47, 78, 89, 89, 125, 125, 132, 158, 161, 161, 171, 179, 179, 189, 189, 199, 201, 202, 211, 211, 212, 213, 213, 228, 240, 240, 244, 257, 264, 264, 272, 274, 275, 275, 279, 287, 287, 290, 300, 308, 308, 318, 321, 321], "ζ = 1": [68, 68, 91, 92, 92, 139, 139, 149, 149, 159, 176, 176, 183, 183, 185, 202, 209, 210, 213, 216, 216, 228, 228, 233, 239, 240, 245, 251, 251, 258, 263, 263, 265, 266, 287, 288, 288, 288, 289, 289, 296, 296, 300, 312, 312]}, "(ζ, ζ, 0)": {"ζ = 0": [0, 0, 0, 92, 92, 92, 116, 116, 116, 170, 170, 170, 190, 190, 190, 198, 198, 198, 201, 201, 201, 208, 208, 208, 208, 208, 211, 211, 268, 268, 268, 273, 281, 281, 281, 299, 299, 299, 300, 308, 308, 308, 320, 320, 320], "ζ = 1/2*": [62, 67, 71, 100, 118, 120, 136, 143, 145, 163, 166, 174, 177, 180, 181, 195, 196, 204, 210, 215, 220, 220, 224, 228, 232, 241, 247, 248, 248, 251, 252, 262, 264, 269, 284, 285, 286, 287, 295, 301, 303, 308, 310, 315, 325], "ζ = 1": [68, 68, 91, 92, 92, 139, 139, 149, 149, 159, 176, 176, 183, 183, 185, 202, 209, 210, 213, 216, 216, 228, 228, 233, 239, 240, 245, 251, 251, 258, 263, 263, 265, 266, 287, 288, 288, 288, 289, 289, 296, 296, 300, 312, 312]}, "(ζ, ζ, ζ)": {"ζ = 0": [0, 0, 0, 92, 92, 92, 116, 116, 116, 170, 170, 170, 190, 190, 190, 198, 198, 198, 201, 201, 201, 208, 208, 208, 208, 208, 211, 211, 268, 268, 268, 273, 281, 281, 281, 299, 299, 299, 300, 308, 308, 308, 320, 320, 320], "ζ = 1/4*": [48, 48, 67, 95, 95, 104, 124, 135, 135, 166, 166, 175, 176, 176, 183, 197, 197, 203, 203, 204, 214, 214, 217, 217, 222, 227, 229, 229, 258, 262, 262, 271, 275, 279, 279, 289, 291, 291, 292, 308, 309, 309, 316, 316, 328], "ζ = 1/2": [65, 65, 67, 116, 116, 122, 122, 134, 158, 160, 178, 178, 178, 178, 186, 194, 194, 200, 200, 212, 220, 224, 224, 225, 225, 246, 246, 246, 249, 249, 251, 263, 268, 268, 270, 283, 290, 291, 291, 305, 305, 314, 314, 317, 322]}}, "density_of_states": {"bin_width_cm-1": 20, "percent_of_modes": [0, 0, 1, 5, 2, 3, 5, 5, 8, 8, 11, 9, 12, 9, 10, 10, 1]}, "mean_frequency_cm-1": 216, "mean_frequency_by_element_cm-1": {"Mg": 215, "Cr": 133, "S": 227}, "debye_temperature_of_the_mean_frequency_K": 414, "widest_gap_cm-1": 0, "zero_point_energy_meV_per_atom": 40.2, "vibrational_free_energy_meV_per_atom": {"50 K": 40, "100 K": 38, "200 K": 25, "298 K": 1, "600 K": -111, "1000 K": -320}, "vibrational_entropy_J_per_K_mol_atoms": {"50 K": 1.6, "100 K": 6.8, "200 K": 18.3, "298 K": 26.9, "600 K": 43.5, "1000 K": 56.0}, "isochoric_heat_capacity_J_per_K_mol_atoms": {"50 K": 3.8, "100 K": 12.1, "200 K": 20.2, "298 K": 22.6, "600 K": 24.3, "1000 K": 24.7}, "isochoric_specific_heat_at_298_K_J_per_g_K": 0.747, "mean_on_site_force_constant_N_per_m": {"Mg": 72, "Cr": 78, "S": 106}, "rms_displacement_along_one_axis_at_298_K_Å": {"Mg": 0.103, "Cr": 0.141, "S": 0.091}, "rms_displacement_along_one_axis_at_0_K_Å": {"Mg": 0.061, "Cr": 0.059, "S": 0.052}}, "ground_state": {"method": "r²SCAN", "program": "dft", "energy_above_hull_meV_per_atom": 71, "magnetic_order": "ferromagnetic", "kind_of_order_is_decided_in_this_method": false}, "notes_on_the_results": {"notes": ["The zone's boundary is listed only where a wave doubles the cell. The softest mode there has 57% of its kinetic energy on Cr, 33% on S and 10% on Mg, and moves the atoms mostly across the wavevector. Cr moves furthest.", "The spectrum has no gap wider than 6 cm⁻¹.", "The forces are those of its calculated ferromagnetic order at 0 K.", "The remaining notes are on the crystal's structure and ground state.", "The magnetic order is undecided, since the lowest states are too close to rank with confidence.", "The ground state's Fermi level lies about 0.2 eV below a gap of about 2.1 eV, with 1 hole between them for every 15 atoms."]}, "run_times": {"this_property": ["r²SCAN single point (15 atoms, 6×6×6 k-mesh, spin-polarised): 48 s on 4 vCPUs (Intel Xeon).", "r²SCAN single point, 17 runs (spin-polarised): from 53 s (15 atoms, 6×6×6 k-mesh) to 2.8 min (30 atoms, 108 k-points) on 16 vCPUs, summing to 32 min.", "phonopy, phonon spectrum and thermal properties from given force constants (15 atoms): 2 s on 4 vCPUs (AMD EPYC).", "phonopy, phonon density of states from given force constants (15 atoms): 2 s on 4 vCPUs (AMD EPYC).", "phonopy, phonon dispersion from given force constants (15 atoms): 1 s on 4 vCPUs (AMD EPYC).", "Together these used 8.6 vCPU-hours."]}}